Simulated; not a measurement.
{"formula": "BaIr2O6", "space_group": "P-31m", "property": "surface energy and work function", "of": {"face": "(1 0 -1 0)", "termination": "half a plane of Ir, with half a plane of O at 0.28 Å, half a plane of O at 1.25 Å, half a plane of Ir at 1.53 Å and BaO2 at 3.07 Å beneath it as cut"}, "method": {"name": "r²SCAN on a slab", "program": "dft", "known_error": "In our r²SCAN tests on four faces of Fe and Ni, work functions were 0.25 to 1.0 eV too low, and Fe's mean surface energy matched measurement; other magnets' are untested."}, "notes": ["Those differ slightly, which adds to the error of any difference between the runs, and can by itself fail a check.", "The slab was started in the crystal's magnetic order, and no other was tried at the face.", "The surface stress is rough: in our test on one face of a metal, it went from 0.8 to 1.9 N/m with the mesh and the thickness.", "The moments are sizes, for each element's outermost atoms, however deep those lie. Each is within a sphere whose radius is about 0.4 of its atom's shortest bond, so a change in that bond at the face changes the value by that alone.", "The cut isn't flat, but goes round some atoms.", "The cut breaks 6.8 Ba–O (2.70 Å) and 6.8 Ir–O (1.95 Å) bonds per nm², for the two new faces together.", "The slab is bare and stoichiometric. A learned potential (PET-OMat) chose its cut and starting positions, from which r²SCAN relaxed it. A reconstruction may have been missed, and no other thickness was tried.", "The values leave out spin–orbit coupling.", "The remaining notes are on the crystal's structure and ground state.", "Without a U, r²SCAN can turn an insulating oxide or halide with moments into a metal.", "r²SCAN can give a metal moments that are too large, or that the real one lacks, and can choose the wrong order."], "caution": "The crystal's structure or ground state is in some doubt; see the notes after the results.", "values": {"surface_energy_J_per_m2": 1.07, "work_function_eV": 5.89, "tensile_surface_stress_averaged_over_directions_N_per_m": -0.2, "outer_atoms_move_out_from_slab_middle_A": {"Ir": -0.76}, "moment_within_spheres_of_topmost_atoms_μB": {"Ir": 0.47}, "their_moment_within_spheres_in_the_crystal_μB": {"Ir": 0.4}}, "structure": {"cell": {"a": 5.315, "c": 5.555}, "sites": [["Ba", "1a", 0, 0, 0], ["Ir", "2d", "1/3", "2/3", 0.5], ["O", "6k", 0.3949, 0, 0.3065]], "relaxed_in": "r²SCAN", "starting_structure": "a calculated one from the Open Quantum Materials Database", "slab": {"atoms": 54, "thickness_A": 13.8, "surface_cell": {"a": 5.32, "b": 11.11, "gamma": 90.0}}}, "ground_state": {"method": "r²SCAN", "program": "dft", "energy_above_hull_meV_per_atom": 21, "magnetic_order": "antiferromagnetic"}, "notes_on_the_results": {"notes": ["Another cut of this face gives 1.07 J/m².", "The remaining notes are on the crystal's structure and ground state.", "Spin–orbit coupling takes the ground state's density of states at the Fermi level from 0.10 to 0.03 per eV per atom.", "The moments vanish in a run with spin–orbit coupling, so the magnetic order that is given may exist only without it."]}, "run_times": {"this_property": ["The learned potential PET-OMat, first guess at the structure, which DFT may not use (18 atoms): 8 s on 4 vCPUs (Intel Xeon).", "The learned potential PET-OMat, screening and relaxations of candidate slabs, 4 runs: from 1.7 min (at most 96 atoms, 1 face) to 6.1 min (at most 157 atoms, 4 faces) on 16 vCPUs (AMD EPYC), summing to 16 min.", "r²SCAN relaxation in a fixed cell, 5 runs (spin-polarised, cell with vacuum): from 83 s (36 atoms, 28 k-points, 5 steps) to 11 min (54 atoms, 28 k-points, 15 steps) on 16 vCPUs (AMD EPYC), summing to 20 min.", "r²SCAN single point, 6 runs (spin-polarised): from 75 s (18 atoms, 825 k-points) to 5.8 min (54 atoms, 55 k-points, cell with vacuum) on 16 vCPUs (AMD EPYC), summing to 16 min.", "r²SCAN single point with band energies, 3 runs (bands at 22 k-points, spin-polarised, cell with vacuum): from 2.6 min (36 atoms, 66 k-points) to 6.2 min (54 atoms, 55 k-points) on 16 vCPUs (AMD EPYC), summing to 12 min.", "r²SCAN single point (54 atoms, 55 k-points, spin-polarised, cell with vacuum): 21 min on 16 vCPUs (AMD EPYC).", "Together these used 23 vCPU-hours.", "These runs were for 4 cuts of its faces together."]}}